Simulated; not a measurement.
{"formula": "AgIn5", "space_group": "Cmmm", "property": "electric field gradients and quadrupole couplings", "method": {"name": "r²SCAN", "program": "dft", "known_error": "In our tests on 74 crystals, 83 quadrupole couplings of various elements lay typically 10% from the measured ones, and within 25% four times in five, though small ones can be far off."}, "notes": ["Spin–orbit coupling is left out, which can move the gradients at and beside In. In our tests it moved some heavy elements' by next to nothing, and Bi's in Bi₂Se₃ by over half."], "caution": "Some of these results are doubtful; see the notes after them.", "structure": {"cell": {"a": 4.609, "b": 13.727, "c": 4.595}, "sites": [["Ag", "2a", 0, 0, 0], ["In", "2c", 0.5, 0, 0.5], ["In", "4i", 0, 0.3398, 0], ["In", "4j", 0, 0.161, 0.5]], "relaxed_in": "r²SCAN", "starting_structure": "a calculated one from the Alexandria database"}, "values": {"sites": null}, "ground_state": {"method": "r²SCAN", "program": "dft", "energy_above_hull_meV_per_atom": 61, "magnetic_order": "none"}, "notes_on_the_results": {"notes": ["The gradients are for atoms at rest. Vzz is the tensor's principal value of largest size, in 10²¹ V/m², and η its asymmetry. C_Q is the size of eQVzz/h, for ¹¹⁵In, which has spin 9/2 and Q = +772 mb (Stone, IAEA, INDC(NDS)-0833, 2021). A site's number counts its element's sites in the structure's order. None is given as a value, since a gradient at In didn't settle.", "At In1, Vzz = −1.39 along b and η = 0.41, so ¹¹⁵In has C_Q = 26.0 MHz and its highest NQR line at 4.28 MHz. A coarser mesh of k-points changes it by 11%.", "The gradient at In2 didn't settle, since its Vzz of about −0.45 changes by 0.25 on a coarser mesh of k-points.", "The gradient at In3 didn't settle, since its Vzz of about −0.61 changes by 0.20 on a coarser mesh of k-points.", "By Löwdin's projections, In1's p orbital along the axis of Vzz holds 0.62 electrons, and the two across it 0.67 each on average. These counts move charge from anions to cations, so they compare only between sites with like neighbours, and to about 0.03 electron. In our tests an imbalance of under 0.2 electron followed the gradient poorly.", "Vzz at other sites: Ag +0.12. Vzz at Ag is unsure, since it changes much with the k-points.", "At another element's site that isn't called unsure, a coarser mesh of k-points may change the gradient by up to a quarter, or by 0.04 × 10²¹ V/m² where it is small.", "The remaining notes are on the crystal's structure and ground state.", "Another structure of this formula, one from Alexandria in space group P4/mmm, lies 23 meV per atom below the crystal."]}, "run_times": {"this_property": ["r²SCAN single point with electric field gradients, 2 runs (6 atoms): 8 s (2,700 k-points) and 9 s (1,344 k-points) on 16 vCPUs.", "r²SCAN single point (6 atoms, 648 k-points): 28 s on 4 vCPUs (Intel Xeon).", "Together these used 6.4 vCPU-minutes."]}}